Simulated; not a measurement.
{"formula": "La5Ge3P", "space_group": "P6_3/mcm", "property": "band gap", "method": {"name": "HSE06, without phonons or spin–orbit coupling", "program": "dft", "known_error": "In our tests HSE06 closed several narrow gaps, of up to 0.3 eV, and an optical one of 0.75 eV. A zero can also be false where the real crystal has a lower symmetry."}, "caution": "The crystal's structure or ground state is in some doubt; see the notes after the results.", "structure": {"cell": {"a": 9.125, "c": 7.308}, "sites": [["La", "4d", "1/3", "2/3", 0], ["La", "6g", 0.2453, 0, 0.25], ["Ge", "6g", 0.5967, 0, 0.25], ["P", "2b", 0, 0, 0]], "relaxed_in": "r²SCAN", "starting_structure": "a guess, made by putting other elements into another crystal's structure, and relaxing or resizing it with learned potentials"}, "values": {"band_gap_eV": 0.0}, "ground_state": {"method": "r²SCAN", "program": "dft", "energy_above_hull_meV_per_atom": 91, "band_gap_eV": 0.0, "magnetic_order": "none"}, "notes_on_the_results": {"notes": ["The bands touch, cross or nearly do, so any gap is under 0.05 eV.", "The band edges aren't followed once the gap has closed, so how far the bands overlap or have crossed is unknown.", "The remaining notes are on the crystal's structure and ground state.", "The ground state's bands, in r²SCAN, touch or overlap only slightly, and that functional can close a real gap."]}, "run_times": {"this_property": ["HSE06 single point with band energies (18 atoms, 36 k-points, bands at 5 k-points): 82 s on 16 vCPUs (Intel Xeon)."]}}